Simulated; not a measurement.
{"formula": "K3O(NO2)", "space_group": "I4cm", "property": "refractive index and optical absorption", "method": {"name": "r²SCAN by independent particles, moved to HSE06's gap, without excitons, local fields, phonons or spin–orbit coupling", "program": "dft", "known_error": "In our tests on 54 crystals with direct gaps over 1.2 eV, it missed the refractive index measured below the gap by 3% on average, while Abbe numbers were about a quarter too high, and absorption near the edge was often only half the measured."}, "notes": ["The onsets share the error of HSE06's gap. In our tests on 150 semiconductors to which it gave 1 to 4 eV, HSE06 missed the measured gap by 0.3 eV on average, and was up to about 1 eV too narrow in ionic ones."], "caution": "Some of these results are doubtful; see the notes after them.", "structure": {"cell": {"a": 7.157, "c": 10.37}, "sites": [["K", "4a", 0, 0, 0], ["K", "8c", 0.1868, 0.6868, 0.2603], ["N", "4b", 0.5, 0, 0.0314], ["O", "4a", 0, 0, 0.2462], ["O", "8c", 0.1054, 0.6054, 0.9657]], "relaxed_in": "r²SCAN", "starting_structure": "a measured one from the Crystallography Open Database"}, "values": {"refractive_index_at_long_wavelengths": 1.9, "electronic_permittivity": 3.62, "refractive_index_at_589_nm": 1.3, "refractive_index_at_589_nm_by_polarisation": {"across c": 1.18, "along c": 1.5}, "birefringence_at_long_wavelengths": 0.027, "birefringence_at_589_nm": 0.314, "abbe_number": null, "onset_of_direct_absorption_at_1_per_μm_eV": 1.39, "onset_above_band_gap_eV": 0.08, "onset_of_direct_absorption_at_10_per_μm_eV": 1.49, "direct_absorption_at_589_nm_per_μm": 21, "efficiency_of_an_ideal_solar_cell_0.5_μm_thick_by_direct_absorption_percent": 22.7}, "ground_state": {"method": "r²SCAN", "program": "dft", "energy_above_hull_meV_per_atom": 22, "magnetic_order": "none"}, "notes_on_the_results": {"notes": ["Every transition is moved up by 0.99 eV, which makes the least direct gap 1.39 eV, as in HSE06. The band gap in HSE06 is 1.31 eV, and without phonons nothing is absorbed between the two.", "The transition across r²SCAN's least direct gap, at Γ, is weak: its Kane energy 2|p|²/m is 0.03 eV, as a mean over polarisations (0.04 across c and 0.00 along c). That is summed over the 2 transitions within about 0.03 eV of the lowest. No transition at that point up to 3.0 eV higher has a mean Kane energy of 1 eV. But absorption is strong just above that gap, so the transition across the least direct gap doesn't describe the edge.", "The polarisations' onsets lie close together: their spread, from where one reaches 1 per μm to where all do, is 0.02 eV.", "Up to 8 eV, the mean ε₂, smoothed, has peaks of 6.3 at 1.6 eV, 0.46 at 5.3 eV and 5.2 at 6.2 eV.", "Light of 589 nm lies above the direct gap, so the index there is the real part of a complex one, which we haven't tested and which can change fast with the wavelength. The mean index doesn't rise from 656 nm to 486, where it is 1.25 and 1.19, so it has no Abbe number.", "Sunlight (AM1.5G) offers 35.6 mA/cm² above the band gap of 1.31 eV, of which a film 500 nm thick on a mirror, with no reflection at its front, absorbs 24.5 by direct transitions. With only the radiative loss of a perfect absorber with that gap, a film's efficiency would be 22.7%. That is as uncertain as the absorption near the edge.", "The shift exceeds the gap that it corrects, so the strength of the absorption near the edge is uncertain. Local fields, which are strong in a molecule or a molecular ion, would lower the index most along its bonds, and can halve the birefringence.", "The remaining notes are on the crystal's structure and ground state.", "In r²SCAN, a gap as narrow as this crystal's is often half the real one, or less."]}, "run_times": {"this_property": ["HSE06 single point with band energies (14 atoms, 75 k-points, bands at 4 k-points): 30 s on 16 vCPUs (AMD EPYC 9R45).", "r²SCAN single point with independent-particle optics, 2 runs (14 atoms, 5×5×5 k-mesh): 14 s (1 k-point for the optics, 18 empty bands) and 2.3 min (53 empty bands) on 4 vCPUs (AMD EPYC).", "Together these used 18 vCPU-minutes."]}}